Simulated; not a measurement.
{"formula": "C6H9N3O5", "space_group": "P-1", "property": "refractive index and optical absorption", "method": {"name": "r²SCAN+rVV10 by independent particles, moved to HSE06's gap, without excitons, local fields, phonons or spin–orbit coupling", "program": "dft", "known_error": "In our tests on three crystals of molecules or rare-gas atoms the refractive index was 6 to 9% too high, partly because their relaxed cells are denser than the measured ones."}, "notes": ["Local fields, which are strong in a molecule or a molecular ion, would lower the index most along its bonds, and can halve the birefringence, though they hardly changed a carbonate's.", "The onsets rest on HSE06's gap, which is too narrow in such crystals, and leave out excitons, which lower a real edge and so take back much of that error, or reverse it. In our two tests, that gap lay 0.3 and 0.4 eV above the measured edge of absorption.", "Coordinates of k are in the reciprocal axes of the conventional cell.", "The remaining notes are on the crystal's structure and ground state.", "In a crystal of molecules, the gap in r²SCAN+rVV10 was typically 35 to 45% narrower than by G₀W₀ in our tests."], "structure": {"cell": {"a": 6.065, "b": 6.289, "c": 11.03, "alpha": 74.81, "beta": 84.09, "gamma": 86.87}, "sites": [["C", "2i", 0.1689, 0.278, 0.3532], ["C", "2i", 0.1829, 0.5061, 0.3332], ["C", "2i", 0.1889, 0.1994, 0.2478], ["C", "2i", 0.229, 0.5618, 0.1194], ["C", "2i", 0.2851, 0.2877, 0.8299], ["C", "2i", 0.321, 0.1847, 0.7163], ["H", "2i", 0.1459, 0.1688, 0.4467], ["H", "2i", 0.1723, 0.5777, 0.4134], ["H", "2i", 0.1837, 0.0267, 0.2485], ["H", "2i", 0.2384, 0.2769, 0.0529], ["H", "2i", 0.2633, 0.8576, 0.9884], ["H", "2i", 0.2664, 0.6249, 0.9275], ["H", "2i", 0.31, 0.6436, 0.6239], ["H", "2i", 0.3398, 0.9098, 0.6675], ["H", "2i", 0.4609, 0.7729, 0.5092], ["O", "2i", 0.2673, 0.1588, 0.9382], ["O", "2i", 0.2779, 0.4933, 0.8017], ["O", "2i", 0.3239, 0.9702, 0.7466], ["O", "2i", 0.3295, 0.7901, 0.5655], ["O", "2i", 0.3446, 0.3021, 0.6082], ["N", "2i", 0.2105, 0.6468, 0.2205], ["N", "2i", 0.22, 0.3402, 0.1335], ["N", "2i", 0.2574, 0.6904, 0.004]], "relaxed_in": "r²SCAN+rVV10", "starting_structure": "a measured one from the Crystallography Open Database"}, "values": {"refractive_index_at_long_wavelengths": 1.69, "electronic_permittivity": 2.86, "refractive_index_at_589_nm": 1.73, "refractive_index_at_589_nm_by_polarisation": {"at 4° from a": 1.47, "at 34° from b": 1.77, "at 50° from c": 1.9}, "birefringence_at_long_wavelengths": 0.393, "birefringence_at_589_nm": 0.43, "abbe_number": 26, "onset_of_direct_absorption_at_1_per_μm_eV": 4.1, "onset_above_band_gap_eV": 0.13, "onset_of_direct_absorption_at_10_per_μm_eV": 4.17, "direct_absorption_at_589_nm_per_μm": 0, "efficiency_of_an_ideal_solar_cell_0.5_μm_thick_by_direct_absorption_percent": 0.0}, "ground_state": {"method": "r²SCAN+rVV10", "program": "dft", "energy_above_hull_meV_per_atom": 147, "magnetic_order": "none"}, "notes_on_the_results": {"notes": ["Every transition is moved up by 0.89 eV, which makes the least direct gap 3.97 eV, as in HSE06. That is also its band gap.", "The transition across r²SCAN+rVV10's least direct gap, at the zone-boundary point k = (0, 0.5, 0), is forbidden or nearly so: its Kane energy 2|p|²/m is under 0.01 eV. The first transition at that point whose mean Kane energy is 1 eV or more lies 1.93 eV higher.", "Some polarisation reaches 1 per μm at 4.08 eV, and at 4.18 eV all of them do, a spread of 0.09 eV. The first polarisation lies at 11° from b and the last at 47° from a, 88° apart.", "Up to 11 eV, the mean ε₂, smoothed by 0.1 eV, has 7 peaks, of which the lowest in energy and the most prominent are 1.7 at 4.3 eV, 5.7 at 5.9 eV, 3.2 at 7.0 eV and 1.8 at 8.7 eV.", "The remaining notes are on the crystal's structure and ground state.", "Its volume ends 5% smaller than in the measured structure from which it began. The calculation leaves out thermal and zero-point expansion."]}, "run_times": {"this_property": ["HSE06 single point with band energies (46 atoms, 18 k-points, bands at 6 k-points): 19 s on 16 vCPUs (AMD EPYC).", "r²SCAN+rVV10 single point with independent-particle optics (46 atoms, 50 k-points, 182 bands, k·p interpolation between the k-points): 26 s on 16 vCPUs (AMD EPYC).", "r²SCAN+rVV10 single point with independent-particle optics (46 atoms, 50 k-points, 1 k-point for the optics, 63 empty bands): 16 s on 16 vCPUs (AMD EPYC).", "Together these used 16 vCPU-minutes."]}}